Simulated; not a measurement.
{"title": "Diffusion of Sn through Re, by vacancies", "series": ["Guests in Re, on the host's site", "Sn in elemental metals, on the host's site"], "method": "Plane-wave PAW DFT in our DFT code, in a neutral periodic cell of the ideal crystal, of fixed size, at 0 K, with no zero-point energy or spin–orbit coupling. The learned potential PET-OMat-S 1.0 proposed starting structures, and gives none of the values. r²SCAN relaxed them with quicker settings: a 2×2×2 k-mesh, a smearing of 0.2 eV, coarser grids, larger cores for a host's late metals, and plane waves that fade out around 390 eV. r²SCAN's energies are single points at those structures, on a 6×6×5 mesh (interpolated from a coarser one) with that cutoff at 450 eV and a search for lower electronic and magnetic states, and are extrapolated from a smearing of 0.1 eV to none. PBEsol, RPBE and optB86b-vdW gave single points on the coarse mesh, with spin only where r²SCAN has moments and with those structures stretched to each one's own lattice, and take r²SCAN's correction for the mesh.", "search": "The potential found 7 forms and tried 28 paths between them. r²SCAN then made 8 relaxations, screened the saddles that could matter by single points, and made 9 climbing-image elastic bands, from bent starts. No saddle's vibrations were calculated. The search allows one vacancy, within 5.0 Å of the guest, and at most one host atom on a wrong site, so it leaves out clusters of vacancies. This is diffusion through the perfect lattice, while in a real film grain boundaries are often much faster.", "definitions": "The migration barrier is the highest saddle of the lowest path found on which the guest can travel without end, over the defect's lowest form. The pair has to travel as a whole, so the vacancy must also get round the guest, or leave it and come back. A binding energy is positive where the two attract. The activation energies are the highest saddle over the lone guest on its site, with and without the cost of making the vacancy, and hold at low temperature while few guests are paired. But where a vacancy costs less than the binding energy, most guests on these sites are paired in equilibrium, so the one with equilibrium vacancies counts from the pair, and equals the migration barrier. Clusters aren't allowed for. A guest that prefers another sort of site has to pay that difference too. A removed host atom joins the host. A relaxation volume is by how much the defect would swell the crystal at a fixed shape (which the bulk modulus also assumes), and directions are on the conventional cell's three axes.", "known_errors": "Against measurements, the main method's activation energies were 7% off on average (0.23 eV, and at worst 32% too low, for Pt in Pt) for self-diffusion in 9 metals, and 6% off on average (0.22 eV, and at worst 17% too high, for Al in Zr) for 14 solutes in Ni, W, Ti and Zr. Differences between guests in one host were off by 0.28 eV, which is 74% of their mean size, and 10 of the 11 over 0.3 eV had the right sign. That misses our mark for the differences. The barrier wasn't checked apart from the other terms. In tests, a final mesh 1.6 times as dense moved 9 barriers by 0.01 eV on average (0.4% of their size, and 0.03 eV at most), and 21 vacancies' formation energies by 0.03 eV on average (1.4% of their size, and 0.13 eV at most). Cells of twice the size moved 14 barriers by 0.09 eV on average (3.0% of their size, and 0.39 eV at most), and 12 vacancies' formation energies by 0.07 eV on average (2.3% of their size, and 0.29 eV at most). VASP in our DFT code's place moved 7 barriers by 0.01 eV on average (0.3% of their size, and 0.02 eV at most), and 4 vacancies' formation energies by 0.01 eV on average (0.3% of their size, and 0.02 eV at most). The search can miss a lower path or form. Of 53 routes that a test searched again, twice as hard and with other potentials, 4 ended with a saddle or a resting form over 0.1 eV lower, and 2 with one that much higher, by up to 23% of the barrier. Binding energies are less sure in proportion. The denser mesh moved 7 of them by 0.03 eV on average (9% of their size, and 0.06 eV at most), and the larger cells moved 10 by 0.04 eV (10%, and 0.14 eV at most).", "host": {"name": "Re", "structure": "hexagonal close-packed", "space_group": "P6_3/mmc (194)", "r²SCAN lattice constants, Å": [2.759, 2.759, 4.46], "r²SCAN bulk modulus, GPa": 387, "supercell": "96 sites, at least 11.04 Å from their images"}, "values": {"migration barrier, eV": {"r²SCAN": 2.0, "PBEsol": 2.03, "RPBE": 1.89, "optB86b-vdW": 1.96}, "vacancy's formation energy, eV": {"r²SCAN": 3.25, "PBEsol": 3.49, "RPBE": 3.13, "optB86b-vdW": 3.33}, "activation energy with equilibrium vacancies, eV": {"r²SCAN": 4.73, "PBEsol": 4.95, "RPBE": 4.48, "optB86b-vdW": 4.73}, "binding energy of the lowest pair, eV": {"r²SCAN": 0.52, "PBEsol": 0.58, "RPBE": 0.54, "optB86b-vdW": 0.56}, "activation energy at a fixed concentration of vacancies, eV": {"r²SCAN": 1.48, "PBEsol": 1.46, "RPBE": 1.35, "optB86b-vdW": 1.4}, "r²SCAN binding energy of a pair 4.77 Å apart, partly with the quicker settings, eV": 0.07, "the path's highest hop that moves the guest": {"in which": "the guest moves 2.48 Å", "its top over the lowest pair, eV": {"r²SCAN": 1.09, "PBEsol": 1.07, "RPBE": 0.95, "optB86b-vdW": 0.99}}, "directions": "That barrier is for travel within the (0 0 1) plane or any equivalent. A vacancy that goes further than 5.0 Å from the guest wasn't tried, and might open more directions at that barrier.", "migration barrier in all three dimensions (an upper bound), eV": {"r²SCAN": 2.01, "PBEsol": 2.09, "RPBE": 1.93, "optB86b-vdW": 2.02}, "agreement": "r²SCAN, PBEsol, RPBE and optB86b-vdW put the migration barrier from 1.89 to 2.03 eV, a spread of 7% of r²SCAN's value."}, "rates": {"about": "Each is log₁₀ of a rate in s⁻¹, as ν exp(−E/kT) with that functional's energy. ν is 2.8 THz, the frequency in a sine-shaped well of the limiting hop's r²SCAN height, length and mass. That leaves out the entropy and the number of equivalent hops, which can add two or more decades, and an error of 0.1 eV is 0.75 decades at 400 °C.", "one pair's passages over the highest saddle": {"100 °C": {"r²SCAN": -14.5, "PBEsol": -15.0, "RPBE": -13.1, "optB86b-vdW": -14.0}, "400 °C": {"r²SCAN": -2.5, "PBEsol": -2.8, "RPBE": -1.7, "optB86b-vdW": -2.2}, "800 °C": {"r²SCAN": 3.1, "PBEsol": 2.9, "RPBE": 3.5, "optB86b-vdW": 3.3}}, "one guest atom's, with equilibrium vacancies": {"100 °C": {"r²SCAN": -51.5, "PBEsol": -54.4, "RPBE": -48.1, "optB86b-vdW": -51.5}, "400 °C": {"r²SCAN": -23.0, "PBEsol": -24.6, "RPBE": -21.1, "optB86b-vdW": -23.0}, "800 °C": {"r²SCAN": -9.8, "PBEsol": -10.8, "RPBE": -8.6, "optB86b-vdW": -9.8}}}, "the lowest form, in r²SCAN": {"form": "The guest is on a site of Re, 0.13 Å from its centre. Empty site: Re (2.6 Å from the guest).", "guest's nearest atoms' distances, Å": {"Re": [2.76, 2.76, 2.77, 2.77, 2.79, 2.79, 2.85, 2.85, 2.89, 2.89, 2.89]}, "guest's Bader charge, e": 0.29, "guest's Bader volume, Å³": 16.1, "guest's moment, μB": 0.0, "relaxation volume, Å³": 0.0, "atoms around the guest (x y z from it, Å)": "Re 2.76 0.00 -0.09; Re 1.38 -2.39 -0.09; Re -0.09 1.66 2.22; Re -1.48 -0.75 2.22; Re 1.32 2.45 -0.08; Re -1.47 -2.37 -0.08; Re -2.85 0.02 -0.11; Re -1.44 2.46 -0.11; Re -1.45 -0.76 -2.38; Re -0.07 1.63 -2.38; Re 1.33 -0.77 -2.45"}, "the highest saddle, in r²SCAN": {"on a hop in which": "an atom of Re moves 2.61 Å", "that atom's nearest atoms' distances, Å": {"Re": [2.51, 2.51, 2.54, 2.54, 3.02, 3.02, 3.04, 3.04]}, "guest's nearest atoms' distances, Å": {"Re": [2.77, 2.77, 2.78, 2.79, 2.82, 2.82, 2.84, 2.84, 2.84, 2.84, 2.86, 3.48]}, "guest's Bader charge, e": 0.33, "guest's Bader volume, Å³": 15.5, "guest's moment, μB": 0.0, "relaxation volume, Å³": 1.6, "atoms around the guest (x y z from it, Å)": "Re -1.36 2.41 0.02; Re 1.36 2.42 0.03; Re 2.78 -0.04 0.03; Re -2.79 -0.05 0.03; Re 1.44 -0.93 2.24; Re -1.44 -0.93 2.25; Re -1.40 -0.85 -2.31; Re 1.40 -2.47 0.00; Re 1.40 -0.84 -2.32; Re -1.41 -2.47 -0.01; Re 0.00 1.59 -2.37; Re 0.00 0.83 3.38"}, "path": {"about": "Energies here are r²SCAN's with the quicker settings, over form A, which is the lowest with the final ones. These hops can be repeated without end, and each round advances the guest by 1.38 Å along [0 1 0] on average.", "forms": {"A": {"energy, eV": 0.0, "form": "The guest is on a site of Re, 0.13 Å from its centre. Empty site: Re (2.6 Å from the guest)."}, "B": {"energy, eV": 0.26, "form": "The guest is on a site of Re, 0.04 Å from its centre. Empty site: Re (4.5 Å from the guest)."}}, "hops": [{"from": "A", "to": "B", "in which": "an atom of Re moves 2.61 Å", "top, eV": 2.02}, {"from": "B", "to": "A", "in which": "an atom of Re moves 2.61 Å", "top, eV": 2.02}, {"from": "A", "to": "A", "in which": "the guest moves 2.48 Å", "top, eV": 1.08}]}, "run_times": ["r²SCAN relaxation of the perfect supercell, in our DFT code (96 atoms): 49 s on 16 vCPUs (AMD EPYC).", "r²SCAN single points at the full cutoff, on the fine mesh with a search for lower electronic states, and on the coarse mesh, in our DFT code, 2 runs (95 to 96 atoms): 520 to 532 s each on 16 vCPUs (AMD EPYC).", "single points in PBEsol, RPBE, optB86b-vdW, in our DFT code, 2 runs (95 to 96 atoms): 114 to 126 s each on 8 vCPUs (AMD EPYC).", "relaxations of a reference crystal or molecule in each functional, in our DFT code, 4 runs (2 to 4 atoms): 7 to 54 s each on 8 vCPUs (AMD EPYC).", "a search for forms and paths with the learned potential PET-OMat-S 1.0, which only proposes structures (95 atoms): 131 s on 8 vCPUs (Intel Xeon).", "a stretch of the search for the lowest path, which is many r²SCAN relaxations and elastic bands, in our DFT code (95 atoms): 155 s on one H100.", "r²SCAN single points at the full cutoff, on the fine mesh with a search for lower electronic states, and on the coarse mesh, in our DFT code, 7 runs (95 to 96 atoms): 33 to 41 s each on one H100.", "single points in PBEsol, RPBE, optB86b-vdW, in our DFT code, 2 runs (95 to 96 atoms): 10 to 34 s each on one H100.", "a search for single sites' forms with the learned potential PET-OMat-S 1.0, which only proposes structures, 2 runs (95 to 96 atoms): 63 to 129 s each on 4 vCPUs (AMD EPYC).", "r²SCAN relaxations of one site, in our DFT code, 2 runs (95 to 96 atoms): 41 to 81 s each on 8 vCPUs (AMD EPYC)."]}